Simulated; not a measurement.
{"formula": "Sr2WMoO6", "space_group": "P2_1/c", "property": "magnetic ground state among collinear orders", "method": {"name": "r²SCAN+U (U = 3 eV on W and 2.7 eV on Mo)", "program": "dft", "known_error": "On oxides and halides with a U in our tests, it told rightly whether a magnet has a net moment or is an antiferromagnet in 158 of 184, missed measured ordered moments by 0.3 μB on average, and gave an order to 10 of 11 that really have none. Its competing phases and elements may have used any of our builds. Put on one zero, their energies agreed within 0.13 meV per atom in nine of ten, but about one magnetic run in fifty ended in another state."}, "notes": ["The moments are spins alone, and a site's is that within a sphere whose radius is about 0.4 of its atom's shortest bond. That holds only a third to three quarters of a 4d or 5d ion's spin.", "The values with spin–orbit coupling rest on a further run, with no atom moved and the spins started along c. All the others leave it out.", "The gap in r²SCAN+U may be too narrow, but a U on Mo or W can also open a gap in a crystal that is really a metal.", "The magnetic orders were compared without spin–orbit coupling, which is strong on W, and can change which is lowest."], "caution": "Some of these results are doubtful; see the notes after them.", "values": {"magnetic_order": "antiferromagnetic", "kind_of_order_is_decided_in_this_method": true, "net_moment_μB_per_formula_unit": 0.0, "site_moments_μB": {"W": [0.42, -0.42], "Mo": [1.62, -1.62]}, "with_spin_orbit": {"sizes_of_spin_moments_μB": {"W": 0.4, "Mo": 1.62}}, "without_it_on_the_same_k_points": {"sizes_of_spin_moments_μB": {"W": 0.42, "Mo": 1.62}}, "list_of_orders": [{"order": "the ground state's order (spins opposed in none of the Mo–W pairs at 3.97 Å, all at 4.06 Å, all of the W–W pairs at 5.68 Å and none at 5.71 Å)", "energy_meV_per_magnetic_atom": -86}, {"order": "spins opposed in half of the Mo–W pairs at 3.97 Å, all at 4.06 Å, half of the W–W pairs at 5.68 Å and none at 5.71 Å", "energy_meV_per_magnetic_atom": -69}, {"order": "Mo opposed to W (spins opposed in all of the Mo–W pairs at 3.97 Å, all at 4.06 Å, none of the W–W pairs at 5.68 Å and none at 5.71 Å)", "energy_meV_per_magnetic_atom": -50}, {"order": "parallel spins", "energy_meV_per_magnetic_atom": 0}]}, "structure": {"cell": {"a": 5.724, "b": 5.74, "c": 9.771, "beta": 126}, "sites": [["Sr", "4e", 0.2574, 0.0242, 0.7499], ["W", "2a", 0, 0, 0], ["Mo", "2d", 0.5, 0, 0.5], ["O", "4e", 0.1783, 0.0083, 0.2381], ["O", "4e", 0.2489, 0.7277, 0.0332], ["O", "4e", 0.3041, 0.216, 0.0318]], "relaxed_in": "r²SCAN+U (U = 3 eV on W and 2.7 eV on Mo)", "starting_structure": "a calculated one from the Alexandria database"}, "ground_state": {"method": "r²SCAN+U", "program": "dft", "energy_above_hull_meV_per_atom": 0}, "notes_on_the_results": {"notes": ["By their coarse meshes of k-points, the list's energies can be several meV off.", "The lowest calculated mixture of competing phases rests on the fitted energy of Mo, with which that metal's compounds are usually off by 0.1 eV for each of its atoms, and seldom by over 0.3. Alloys and other metal-rich compounds of Mo are left out in r²SCAN+U, and one of them might lower the mixture.", "Spins are parallel out to 3.95 Å, and opposed in all of the Mo–W pairs at 4.05 Å and in all of the Mo–Mo pairs at 5.66 Å. The spins form alternating (010) layers, 2.9 Å apart. The pairs that O bridges at over 140° are Mo–O–W at 3.95 Å (160°), all parallel; and Mo–O–W at 4.05 Å (160 to 161°), all opposed.", "This is the lowest state found from 15 collinear starts. The list's distances and energies, per W or Mo atom, are from rougher runs with fewer k-points, on the structure relaxed from parallel spins. With the two compared states relaxed and with the full k-points, this state lies 99 meV per W or Mo atom below parallel spins. The list leaves out further states, from −46 up.", "The electrons with a U may settle in several states, and this is the lowest that a search found in this cell."]}}